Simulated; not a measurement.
{"formula": "Mg2B2O5", "space_group": "P-1", "property": "Raman spectrum", "method": {"name": "harmonic modes at Γ, from force constants, Born charges and Raman tensors by perturbation theory in r²SCAN, with Placzek's formula for a powder's areas at 532 nm and 300 K, off resonance", "program": "The DFT code, with our own scripts for the modes, their symmetries and their areas", "known_error": "In our tests on 40 insulators, half of 110 measured Raman lines were met within 1.4%, and nine in ten within 7%; the line of largest area was the one that is measured strongest in 8 of 10 crystals (whose spectra we took from memory), and no efficiency was set against a measured one."}, "notes": ["Strongest means of largest area. Widths aren't calculated, and a narrow line may stand taller.", "Only a few kinds of bond are examined in naming a mode's motion, so it may also stretch others.", "The remaining notes are on the crystal's structure and ground state.", "The gap in r²SCAN is typically 20 to 30% too narrow, by our tests."], "caution": "Some of these results are doubtful; see the notes after them.", "structure": {"cell": {"a": 3.111, "b": 6.162, "c": 9.202, "alpha": 104.43, "beta": 90.26, "gamma": 92.08}, "sites": [["Mg", "2i", 0.2313, 0.2098, 0.3543], ["Mg", "2i", 0.2657, 0.6271, 0.8973], ["B", "2i", 0.1644, 0.1205, 0.8308], ["B", "2i", 0.1995, 0.6817, 0.3569], ["O", "2i", 0.0632, 0.8618, 0.3001], ["O", "2i", 0.2357, 0.3042, 0.9466], ["O", "2i", 0.2416, 0.4775, 0.2583], ["O", "2i", 0.2708, 0.7249, 0.5053], ["O", "2i", 0.2771, 0.9069, 0.8197]], "relaxed_in": "r²SCAN", "starting_structure": "a measured one from the Crystallography Open Database"}, "values": {"lines_allowed_by_symmetry": 27, "strongest_line_cm-1": 846, "strongest_line_percent_of_area": 33, "strongest_line_efficiency_1e-9_per_cm_per_sr": 12, "total_efficiency_1e-9_per_cm_per_sr": 36, "lines": [{"frequency_cm-1": 125, "symmetry": "Ag", "area_percent_of_strongest": 10, "kinetic_energy_and_motion": "O 63%, Mg 31%"}, {"frequency_cm-1": 156, "symmetry": "Ag", "area_percent_of_strongest": 2, "kinetic_energy_and_motion": "O 52%, Mg 35%"}, {"frequency_cm-1": 163, "symmetry": "Ag", "area_percent_of_strongest": 4, "kinetic_energy_and_motion": "O 54%, Mg 38%"}, {"frequency_cm-1": 188, "symmetry": "Ag", "area_percent_of_strongest": 1, "kinetic_energy_and_motion": "O 65%, Mg 19%, B 16%"}, {"frequency_cm-1": 209, "symmetry": "Ag", "area_percent_of_strongest": 4, "kinetic_energy_and_motion": "O 50%, Mg 45%"}, {"frequency_cm-1": 238, "symmetry": "Ag", "area_percent_of_strongest": 9, "kinetic_energy_and_motion": "O 61%, Mg 30%"}, {"frequency_cm-1": 270, "symmetry": "Ag", "area_percent_of_strongest": 4, "kinetic_energy_and_motion": "O 71%, Mg 26%"}, {"frequency_cm-1": 294, "symmetry": "Ag", "area_percent_of_strongest": 11, "kinetic_energy_and_motion": "O 70%, Mg 26%; turns B₂O₅ groups"}, {"frequency_cm-1": 311, "symmetry": "Ag", "area_percent_of_strongest": 12, "kinetic_energy_and_motion": "O 62%, Mg 27%; stretches Mg–O"}, {"frequency_cm-1": 337, "symmetry": "Ag", "area_percent_of_strongest": 2, "kinetic_energy_and_motion": "O 62%, Mg 28%"}, {"frequency_cm-1": 346, "symmetry": "Ag", "area_percent_of_strongest": 12, "kinetic_energy_and_motion": "O 55%, Mg 44%; stretches Mg–O"}, {"frequency_cm-1": 355, "symmetry": "Ag", "area_percent_of_strongest": 2, "kinetic_energy_and_motion": "Mg 48%, O 46%; stretches Mg–O"}, {"frequency_cm-1": 369, "symmetry": "Ag", "area_percent_of_strongest": "<1", "kinetic_energy_and_motion": "Mg 67%, O 28%; stretches Mg–O"}, {"frequency_cm-1": 412, "symmetry": "Ag", "area_percent_of_strongest": 2, "kinetic_energy_and_motion": "Mg 48%, O 45%; stretches Mg–O"}, {"frequency_cm-1": 424, "symmetry": "Ag", "area_percent_of_strongest": 3, "kinetic_energy_and_motion": "Mg 51%, O 46%; stretches Mg–O"}, {"frequency_cm-1": 483, "symmetry": "Ag", "area_percent_of_strongest": 15, "kinetic_energy_and_motion": "O 81%; bends B₂O₅ groups"}, {"frequency_cm-1": 554, "symmetry": "Ag", "area_percent_of_strongest": 3, "kinetic_energy_and_motion": "O 71%, Mg 15%; bends B₂O₅ groups"}, {"frequency_cm-1": 634, "symmetry": "Ag", "area_percent_of_strongest": 2, "kinetic_energy_and_motion": "O 72%, B 25%; bends B₂O₅ groups"}, {"frequency_cm-1": 695, "symmetry": "Ag", "area_percent_of_strongest": 6, "kinetic_energy_and_motion": "B 58%, O 38%; bends B₂O₅ groups"}, {"frequency_cm-1": 705, "symmetry": "Ag", "area_percent_of_strongest": 6, "kinetic_energy_and_motion": "B 59%, O 41%; bends B₂O₅ groups"}, {"frequency_cm-1": 712, "symmetry": "Ag", "area_percent_of_strongest": 2, "kinetic_energy_and_motion": "O 64%, B 33%; bends B₂O₅ groups"}, {"frequency_cm-1": 846, "symmetry": "Ag", "area_percent_of_strongest": 100, "kinetic_energy_and_motion": "O 80%, B 19%; stretches B–O symmetrically"}, {"frequency_cm-1": 1027, "symmetry": "Ag", "area_percent_of_strongest": 2, "kinetic_energy_and_motion": "O 92%; stretches B–O symmetrically"}, {"frequency_cm-1": 1181, "symmetry": "Ag", "area_percent_of_strongest": 1, "kinetic_energy_and_motion": "B 56%, O 43%; stretches B–O antisymmetrically"}, {"frequency_cm-1": 1289, "symmetry": "Ag", "area_percent_of_strongest": 72, "kinetic_energy_and_motion": "B 65%, O 35%; stretches B–O symmetrically"}, {"frequency_cm-1": 1417, "symmetry": "Ag", "area_percent_of_strongest": 2, "kinetic_energy_and_motion": "B 73%, O 26%; stretches B–O antisymmetrically"}, {"frequency_cm-1": 1477, "symmetry": "Ag", "area_percent_of_strongest": 10, "kinetic_energy_and_motion": "B 74%, O 26%; stretches B–O antisymmetrically"}], "optical_modes_by_where_symmetry_allows_them": {"Raman": "27Ag", "infrared": "24Au"}, "mean_electronic_permittivity": 2.69}, "ground_state": {"method": "r²SCAN", "program": "dft", "energy_above_hull_meV_per_atom": 0, "magnetic_order": "none"}, "notes_on_the_results": {"notes": ["The line at 1289 cm⁻¹ is 72% as strong as the strongest, so the calculation's error could make them change places.", "In the vibration at 846 cm⁻¹, with the largest move of an atom taken as 0.1 Å, the first-order changes of length include +0.03 to +0.12 Å for B–O (1.34 to 1.42 Å long, and changing most at 1.42) and −0.07 to −0.02 Å for Mg–O (1.98 to 2.22 Å long, and changing most at 2.12).", "For the three strongest lines, the sites with at least 15% of the kinetic energy are: O2 (22%), O3 (18%) and O1 (18%) in the Ag line at 846 cm⁻¹; B2 (35%) and B1 (30%) in the Ag line at 1289 cm⁻¹; O4 (26%), O2 (18%), O5 (18%) and O3 (17%) in the Ag line at 483 cm⁻¹. An element's sites are numbered in the structure's order.", "A separate calculation of its harmonic spectrum, by frozen waves, found no imaginary mode at its own wavevectors."]}, "run_times": {"this_property": ["r²SCAN DFPT Γ-point phonons, permittivity and Born charges with their ground state (18 atoms, 60 k-points, further k-points of its own for the field's response): 32 s on 16 vCPUs (AMD EPYC).", "r²SCAN DFPT Raman tensors and χ⁽²⁾ with their ground state (18 atoms, 30 k-points, 84-point k-mesh for the density and further k-points of its own for the field's response): 35 s on 16 vCPUs (AMD EPYC).", "Together these used 18 vCPU-minutes."]}}